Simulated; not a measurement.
{"formula": "CsLiSnBr6", "space_group": "P312", "property": "band gap", "method": {"name": "HSE06, without phonons or spin–orbit coupling, but for the values that name the coupling", "program": "dft", "known_error": "In our tests on 31 oxides and halides of Zn, Cd, Ga, In, Ge, Sn or Sb, HSE06's gap was nearly always narrower than the measured one, by 0.55 eV on average."}, "notes": ["HSE06's band edges were sought on its k-mesh, at points where the ground state's bands lie at or near their edges, and where its own levels pointed to a narrower gap. So a place that symmetry doesn't fix is usually taken from those bands, and is only rough.", "The change that spin–orbit coupling makes to the gap is from HSE06 made self-consistent with it.", "Coordinates of k are in the reciprocal axes of the conventional cell."], "structure": {"cell": {"a": 6.845, "c": 8.153}, "sites": [["Cs", "1a", 0, 0, 0], ["Li", "1d", "1/3", "2/3", 0.5], ["Sn", "1f", "2/3", "1/3", 0.5], ["Br", "6l", 0.3662, 0.0091, 0.6856]], "relaxed_in": "r²SCAN+rVV10", "starting_structure": "a calculated one from the Alexandria database"}, "values": {"band_gap_eV": 3.15, "gap_type": "indirect", "valence_top_at": "near k = (0.33, 0.33, 0.4)", "conduction_bottom_at": "Γ", "least_direct_gap_eV": 3.19, "least_direct_gap_at": "Γ", "band_gap_with_spin_orbit_eV": 3.02, "gap_type_with_spin_orbit": "direct, or nearly so", "least_direct_gap_with_spin_orbit_eV": 3.02}, "ground_state": {"method": "r²SCAN+rVV10", "program": "dft", "energy_above_hull_meV_per_atom": 74, "band_gap_eV": 2.43, "band_gap_with_spin_orbit_eV": 2.35, "magnetic_order": "none"}, "run_times": {"this_property": ["HSE06 single point with band energies, 2 runs (9 atoms): 17 s (18 k-points, bands at 1 k-point) and 40 s (48 k-points, bands at 5 k-points) on 16 vCPUs (Intel Xeon).", "HSE06+SOC single point with band energies (9 atoms, 18 k-points, bands at 1 k-point): 72 s on 16 vCPUs (Intel Xeon).", "Together these used 34 vCPU-minutes."]}}